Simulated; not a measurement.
{"formula": "Fe4RhAl5", "space_group": "Pmmm", "property": "phonon-limited electrical resistivity", "method": {"name": "An attempt at harmonic phonons and their coupling to each spin's electrons by linear response in PBEsol, without spin–orbit coupling", "program": "dft", "known_error": "It leaves out magnons and disorder of the spins, and in our tests it gave 0.24 to 0.79 times the measured resistivities of seven magnets that are ordered at 300 K, and Fe's current a polarisation of 21%, against 77% measured in a film (arXiv:2412.20531)."}, "notes": ["It's in PBEsol since we don't run r²SCAN's linear response on magnets.", "The remaining notes are on the crystal's structure and ground state.", "r²SCAN puts the magnetic metals Cr, Fe and Co too low in energy beside many of their compounds, so one that has been made can seem unstable, most of all where that element is among its competing phases.", "r²SCAN can give a metal moments that are too large, or that the real one lacks, and can choose the wrong order."], "caution": "Some of these results are doubtful; see the notes after them.", "structure": {"cell": {"a": 2.932, "b": 3.152, "c": 13.673}, "sites": [["Fe", "2q", 0, 0, 0.212], ["Fe", "2q", 0, 0, 0.3956], ["Rh", "1a", 0, 0, 0], ["Al", "1h", 0.5, 0.5, 0.5], ["Al", "2t", 0.5, 0.5, 0.1056], ["Al", "2t", 0.5, 0.5, 0.3022]], "relaxed_in": "r²SCAN", "starting_structure": "a calculated one from the Alexandria database"}, "values": {"resistivity_300K_microohm_cm": null}, "ground_state": {"method": "r²SCAN", "program": "dft", "energy_above_hull_meV_per_atom": 46, "magnetic_order": "antiferromagnetic"}, "notes_on_the_results": {"notes": ["No value is given. PBEsol loses or turns 76% of its moments, so the response would be of another state than the ground state's. Either state may be the real one.", "In PBEsol it has an imaginary harmonic phonon, of 54.5i meV at Γ, as folded into the magnetic cell's zone. In this magnetic order the crystal may distort, or be held by its atoms' own motion, or the functional may be wrong. In that phonon, Al has 91% of the atoms' mean square displacement. Of the mean square motion between Al and its nearest neighbours (Fe and Rh), 30% is along the bonds and the rest across them. The run stops at the first phonon past about 2.5i meV, so any that it hadn't reached may be more strongly imaginary.", "The run wasn't on the structure given, but on the one to which it relaxes again in PBEsol.", "The remaining notes are on the crystal's structure and ground state.", "The crystal's relaxation began in space group P4/mmm with 10 atoms in the primitive cell, and didn't keep that symmetry."]}, "run_times": {"this_property": ["PBEsol single point (20 atoms, 36 k-points, spin-polarised): 17 s on 4 vCPUs (Intel Xeon).", "PBEsol single point (20 atoms, 420 k-points, spin-polarised): 51 s on 16 vCPUs (Intel Xeon).", "PBEsol relaxation, 2 runs (20 atoms, spin-polarised): 54 s (144 k-points, 9 steps) and 63 s (160 k-points, 5 steps) on 16 vCPUs (Intel Xeon).", "PBEsol DFPT electron–phonon coupling with its ground state and Boltzmann resistivity, stopped early after an imaginary phonon (20 atoms, 216 k-points, 8-point q-mesh, spin-polarised): 39 min on 60 vCPUs (Intel Xeon).", "Together these used 39 vCPU-hours."]}}